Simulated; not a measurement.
{"material": "VNi₂Ga on GaN(000-1)", "family": "contacts to nitride semiconductors", "design": {"semiconductor": "GaN", "face": "(000-1)", "contact": "VNi2Ga"}, "name": "VNi₂Ga on GaN(000-1)", "semiconductor": "GaN", "semiconductor_face": "(000-1)", "contact": "VNi2Ga", "contact_structure": "relaxed from COD 1522462", "contact_space_group": "Fm-3m", "spin": "none, so any magnetic order is left out", "terminating_element": null, "segregated_element": null, "method": "Periodic cells of alternating semiconductor and contact, each with two interfaces and its own orientation of the contact, which takes the strain. The learned potential PET-MAD chose each cell's endings and arrangement. Our DFT code then relaxed all but the semiconductor's middle in r²SCAN (PAW, 480 eV). A barrier joins r²SCAN's Fermi level to the bulk's HSE06 band edges through the electrostatic potential in that middle, with spin–orbit coupling in the valence edge. It is the named face's, and the interface energy is the mean of that face's and the opposite one's. The interface energy is against the bulk semiconductor and the strained contact, whose strain energy is the learned potential's, at the chemical potentials given, which are in the middle of any range that is left free, and against the pure element for any added atoms. That with no reservoir has each cell at the potentials that favour it least, of those that the two crystals allow. A relaxation has settled once its forces are under 0.12 eV/Å and the next step promises under 0.03 eV, or once they are under 0.35 eV/Å and two steps have gained under 0.03 eV.", "check_against_measurements": {"summary": "This method failed its comparison with measurements on such contacts. Against published electron barriers of 13 contacts on GaN and AlN, it was 1.16 eV off (root mean square), though studies of n-type and p-type layers differ by more than that among themselves. Within one study, the difference between two contacts was 1.00 eV off, which is worse than the 0.42 eV of predicting none. AlGaN₂, BN, most compounds and interface energies are unchecked. That comparison came before the search was made to favour stoichiometric faces, and a rerun of most of its cases was still worse than predicting none. The calculated gaps of GaN and AlN are 3.15 and 5.61 eV, against a measured 3.43 (Liu et al., MRS Proceedings) and 6.02 (Physical Review B 82, 075208, 2010). So these values are this method's, and aren't known to be a real contact's.", "properties": {}}, "notes": ["on this polar face the barrier is rough, as the potential's slope in the semiconductor's middle is followed in a straight line to the face", "every interface is clean and at 0 K; the search lets the outer 3 to 4 Å of each crystal mix, which for a reactive metal can take up most or all of the contact, as that may be only 11 Å thick", "the search is short and can miss the lowest arrangement, and the barriers have no image lowering or band bending", "the k-mesh is shifted to leave out the zone's centre, so states at a band's very edge aren't sampled; a negative barrier means that the Fermi level lies in the band, and its size is rough", "VASP supplied the band edges' small steps from the k-mesh to the true extrema, and the spin–orbit shift", "in choosing the cells, any more or less N than a stoichiometric face has was priced at whichever end of the semiconductor's range of chemical potentials favours it least", "the search could add or remove outer atoms, so the element that meets the contact needn't be the one that usually ends this face"], "caution": "Some of these results are doubtful; see the notes after them.", "electron_barrier_eV": 0.86, "hole_barrier_eV": 2.29, "hse06_band_gap_eV": 3.15, "interface_energy_J_per_m2": 1.64, "interface_energy_with_no_reservoir_J_per_m2": 1.64, "values_are": "means over the cells", "cells_without_a_result": 0, "barrier_standard_error_eV": 0.27, "barrier_standard_error_is": "from the 0.27 eV by which such a contact's cells usually scatter", "chemical_potentials_against_the_elements_eV": {"Ga": -0.41, "N": -0.9, "V": -0.41, "Ni": -0.2}, "cells": [{"contact_face": "(110)", "contact_strains_percent": [4.7, -3.8], "area_angstrom2": 70.4, "formula": "Ga93N72Ni42V21", "electron_barrier_eV": 0.86, "hole_barrier_eV": 2.29, "interface_energy_J_per_m2": 1.64, "rough_electron_barrier_at_the_opposite_face_eV": 1.17, "k_mesh": [6, 2, 1], "largest_force_eV_per_angstrom": 0.089, "relaxation_settled": true, "thickest_mixed_layer_angstrom": 2.3, "contact_atoms": 84, "contact_atoms_over_3.6_angstrom_from_the_semiconductors": 56, "structure_from_the_learned_potential": {"lattice_angstrom": [[4.783, 2.761, 0.0], [-6.377, 11.045, 0.0], [2.445, -4.935, 38.021]], "species": ["V", "Ga", "V", "Ga", "V", "Ga", "Ni", "Ni", "Ni", "Ni", "Ni", "Ni", "Ni", "Ni", "Ni", "Ga", "Ni", "Ni", "Ga", "Ga", "Ni", "V", "Ga", "V", "Ga", "Ga", "N", "Ga", "Ga", "Ga", "Ga", "Ga", "V", "N", "N", "N", "N", "N", "N", "N", "Ga", "Ga", "Ga", "Ga", "Ga", "Ga", "Ga", "Ga", "N", "N", "N", "N", "N", "N", "N", "N", "Ga", "Ga", "Ga", "Ga", "Ga", "Ga", "Ga", "Ga", "N", "N", "N", "N", "N", "N", "N", "N", "Ga", "Ga", "Ga", "Ga", "Ga", "Ga", "Ga", "Ga", "N", "N", "N", "N", "N", "N", "N", "N", "Ga", "Ga", "Ga", "Ga", "Ga", "Ga", "Ga", "Ga", "N", "N", "N", "N", "N", "N", "N", "N", "Ga", "Ga", "Ga", "Ga", "Ga", "Ga", "Ga", "Ga", "N", "N", "N", "N", "N", "N", "N", "N", "Ga", "Ga", "Ga", "Ga", "Ga", "Ga", "Ga", "Ga", "N", "N", "N", "N", "N", "N", "N", "N", "Ga", "Ga", "Ga", "Ga", "Ga", "Ga", "Ga", "Ga", "N", "N", "N", "N", "N", "N", "N", "N", "Ga", "Ga", "Ga", "Ga", "Ga", "Ga", "Ga", "Ga", "N", "N", "N", "N", "N", "N", "N", "N", "V", "V", "V", "Ni", "Ga", "Ga", "Ni", "Ni", "Ni", "Ga", "Ni", "Ni", "Ni", "Ni", "Ni", "Ni", "Ni", "Ga", "Ga", "V", "V", "Ni", "Ga", "V", "V", "V", "V", "Ni", "Ni", "Ni", "Ni", "Ni", "Ni", "Ga", "Ga", "Ga", "V", "V", "V", "Ni", "Ni", "Ni", "Ni", "Ni", "Ni", "Ga", "Ga", "Ga", "V", "V", "V", "Ni", "Ni", "Ni", "Ni", "Ni", "Ni", "Ga", "Ga", "Ga"], "cartesian_positions_angstrom": [[1.434, 6.275, -15.132], [-0.992, 4.817, -15.171], [-0.697, 9.948, -15.145], [-3.039, 8.538, -15.168], [3.551, 2.58, -15.151], [1.213, 1.187, -15.178], [-2.921, 11.031, -15.163], [-0.982, 2.271, -15.097], [-5.306, 9.688, -15.125], [1.26, 3.681, -15.087], [-3.172, 6.038, -15.163], [-0.824, 7.29, -15.151], [0.092, 5.582, -13.194], [-1.914, 9.269, -13.072], [-0.026, 0.551, -13.173], [0.333, 8.148, -13.157], [-4.308, 7.979, -13.167], [-2.162, 4.296, -12.979], [2.455, 4.5, -13.124], [-1.811, 11.831, -13.129], [2.287, 2.009, -13.082], [0.031, 3.114, -13.011], [-4.181, 10.47, -13.02], [-2.069, 6.764, -13.06], [-0.002, 5.519, -10.799], [-1.579, 8.332, -10.798], [-1.601, 6.479, -10.103], [-0.027, 0.037, -10.816], [-4.764, 8.235, -10.813], [1.651, 2.74, -10.791], [1.607, 8.262, -10.742], [-1.61, 2.771, -10.73], [-3.201, 11.029, -10.636], [0.028, 3.651, -10.112], [-1.651, 11.931, -10.093], [1.584, 6.434, -10.05], [0.011, 9.204, -10.041], [3.199, 3.68, -10.033], [-3.208, 9.296, -10.01], [-4.709, 11.893, -10.014], [1.588, 6.437, -8.102], [0.003, 3.67, -8.12], [0.004, 9.199, -8.099], [3.189, 3.679, -8.094], [-1.594, 11.962, -8.076], [-3.189, 9.209, -8.035], [1.601, 0.91, -8.037], [-1.598, 6.447, -8.119], [-0.01, 5.512, -7.49], [1.597, 8.282, -7.476], [-1.594, 8.281, -7.469], [-1.592, 2.758, -7.476], [-0.005, 11.043, -7.466], [1.593, 2.755, -7.47], [4.783, 2.751, -7.464], [-3.177, 11.048, -7.427], [-4.783, 8.279, -5.497], [-3.184, 11.046, -5.476], [-3.184, 5.52, -5.513], [-1.588, 8.277, -5.503], [-1.594, 2.764, -5.512], [-0.002, 5.52, -5.518], [-0.003, -0.001, -5.495], [1.591, 2.767, -5.503], [-1.589, 11.966, -4.869], [-4.786, 11.967, -4.875], [0.002, 9.2, -4.879], [-3.187, 9.198, -4.876], [1.591, 6.44, -4.883], [-1.593, 6.439, -4.879], [3.188, 3.682, -4.878], [-0.002, 3.683, -4.878], [-1.594, 11.965, -2.917], [-4.783, 11.965, -2.917], [0.0, 9.204, -2.917], [-3.188, 9.204, -2.917], [1.594, 6.443, -2.917], [-1.594, 6.443, -2.917], [3.188, 3.682, -2.917], [0.0, 3.682, -2.917], [-4.783, 8.284, -2.277], [-3.188, 11.045, -2.277], [-3.188, 5.522, -2.277], [-1.594, 8.284, -2.277], [-1.594, 2.761, -2.277], [0.0, 5.522, -2.277], [0.0, 0.0, -2.277], [1.594, 2.761, -2.277], [-4.783, 8.284, -0.32], [-3.188, 11.045, -0.32], [-3.188, 5.522, -0.32], [-1.594, 8.284, -0.32], [-1.594, 2.761, -0.32], [0.0, 5.522, -0.32], [0.0, 0.0, -0.32], [1.594, 2.761, -0.32], [-1.594, 11.965, 0.32], [-4.783, 11.965, 0.32], [0.0, 9.204, 0.32], [-3.188, 9.204, 0.32], [1.594, 6.443, 0.32], [-1.594, 6.443, 0.32], [3.188, 3.682, 0.32], [0.0, 3.682, 0.32], [-1.594, 11.965, 2.277], [-4.783, 11.965, 2.277], [0.0, 9.204, 2.277], [-3.188, 9.204, 2.277], [1.594, 6.443, 2.277], [-1.594, 6.443, 2.277], [3.188, 3.682, 2.277], [0.0, 3.682, 2.277], [-4.783, 8.284, 2.917], [-3.188, 11.045, 2.917], [-3.188, 5.522, 2.917], [-1.594, 8.284, 2.917], [-1.594, 2.761, 2.917], [0.0, 5.522, 2.917], [0.0, 0.0, 2.917], [1.594, 2.761, 2.917], [-4.78, 8.29, 4.869], [-3.183, 11.043, 4.86], [-3.19, 5.526, 4.866], [-1.6, 8.288, 4.862], [-1.596, 2.766, 4.852], [-0.003, 5.527, 4.858], [0.005, 0.002, 4.861], [1.599, 2.764, 4.86], [-1.599, 11.968, 5.516], [-4.774, 11.966, 5.509], [-0.009, 9.206, 5.508], [-3.186, 9.21, 5.538], [1.592, 6.439, 5.509], [-1.592, 6.448, 5.518], [3.193, 3.69, 5.504], [-0.002, 3.682, 5.502], [-0.01, 3.68, 7.432], [-4.759, 11.964, 7.443], [3.207, 3.71, 7.436], [-0.023, 9.205, 7.445], [1.59, 6.434, 7.446], [-1.604, 11.97, 7.456], [-1.594, 6.449, 7.46], [-3.186, 9.214, 7.492], [1.582, 8.283, 8.051], [1.607, 2.776, 8.06], [-0.011, 11.046, 8.088], [0.014, 0.018, 8.075], [-0.003, 5.5, 8.114], [-1.594, 2.778, 8.132], [-1.6, 8.276, 8.161], [-3.19, 11.06, 8.177], [1.522, 8.278, 9.96], [1.668, 2.807, 9.96], [-0.048, 11.029, 10.014], [-6.341, 11.04, 9.998], [0.019, 5.444, 10.048], [3.158, 5.563, 10.088], [-1.586, 8.263, 10.13], [-3.168, 11.102, 10.152], [-1.618, 6.337, 10.673], [0.014, 9.218, 10.684], [3.251, 3.707, 10.666], [-3.232, 9.194, 10.709], [1.53, 6.477, 10.674], [-1.547, 12.028, 10.721], [1.555, 1.017, 10.761], [0.054, 3.583, 10.803], [0.404, 1.882, 12.258], [-1.729, 5.749, 12.48], [-3.673, 9.151, 12.558], [0.613, 9.374, 12.615], [2.851, 3.329, 12.607], [0.828, 6.776, 12.611], [-3.879, 11.827, 12.666], [0.392, 4.28, 12.731], [-1.264, 12.84, 12.65], [-1.557, 10.532, 12.934], [-1.453, 8.037, 12.935], [-1.746, 3.082, 12.962], [1.536, 2.458, 14.441], [-0.687, 1.156, 14.535], [-0.508, 6.147, 14.61], [1.917, 7.542, 14.631], [-0.204, 11.248, 14.748], [-2.831, 7.262, 14.679], [-4.919, 10.979, 14.646], [-2.565, 12.409, 14.65], [1.732, 5.035, 14.698], [-2.726, 9.743, 14.88], [-0.614, 3.699, 14.87], [-0.392, 8.739, 14.816], [-1.788, 5.642, 16.72], [-3.954, 9.329, 16.829], [0.354, 1.932, 16.668], [-3.812, 11.887, 16.702], [0.491, 4.576, 16.827], [-1.735, 8.197, 16.77], [2.784, 5.894, 16.788], [0.714, 9.636, 16.798], [-1.442, 13.282, 16.704], [2.715, 3.335, 16.592], [0.585, 7.045, 16.698], [-1.539, 10.714, 16.766], [-0.37, 8.675, 18.786], [-2.494, 12.361, 18.765], [1.77, 4.993, 18.813], [4.015, 3.792, 18.706], [1.923, 7.474, 18.764], [-0.231, 11.152, 18.846], [-0.459, 6.099, 18.774], [-2.588, 9.796, 18.834], [1.679, 2.441, 18.706], [-0.621, 3.596, 18.786], [-2.749, 7.285, 18.823], [-4.892, 10.993, 18.784], [-3.927, 9.311, 20.837], [0.34, 1.944, 20.769], [-1.793, 5.633, 20.81], [0.429, 4.553, 20.828], [-1.674, 8.252, 20.827], [-3.811, 11.908, 20.828], [0.668, 9.595, 20.834], [-1.457, 13.285, 20.805], [2.822, 5.929, 20.85], [0.595, 7.037, 20.837], [-1.552, 10.726, 20.905], [2.702, 3.347, 20.827]]}, "structure_relaxed_in_r2scan": {"lattice_angstrom": [[4.783, 2.761, 0.0], [-6.377, 11.045, 0.0], [2.458, -4.94, 38.071]], "species": ["V", "Ga", "V", "Ga", "V", "Ga", "Ni", "Ni", "Ni", "Ni", "Ni", "Ni", "Ni", "Ni", "Ni", "Ga", "Ni", "Ni", "Ga", "Ga", "Ni", "V", "Ga", "V", "Ga", "Ga", "N", "Ga", "Ga", "Ga", "Ga", "Ga", "V", "N", "N", "N", "N", "N", "N", "N", "Ga", "Ga", "Ga", "Ga", "Ga", "Ga", "Ga", "Ga", "N", "N", "N", "N", "N", "N", "N", "N", "Ga", "Ga", "Ga", "Ga", "Ga", "Ga", "Ga", "Ga", "N", "N", "N", "N", "N", "N", "N", "N", "Ga", "Ga", "Ga", "Ga", "Ga", "Ga", "Ga", "Ga", "N", "N", "N", "N", "N", "N", "N", "N", "Ga", "Ga", "Ga", "Ga", "Ga", "Ga", "Ga", "Ga", "N", "N", "N", "N", "N", "N", "N", "N", "Ga", "Ga", "Ga", "Ga", "Ga", "Ga", "Ga", "Ga", "N", "N", "N", "N", "N", "N", "N", "N", "Ga", "Ga", "Ga", "Ga", "Ga", "Ga", "Ga", "Ga", "N", "N", "N", "N", "N", "N", "N", "N", "Ga", "Ga", "Ga", "Ga", "Ga", "Ga", "Ga", "Ga", "N", "N", "N", "N", "N", "N", "N", "N", "Ga", "Ga", "Ga", "Ga", "Ga", "Ga", "Ga", "Ga", "N", "N", "N", "N", "N", "N", "N", "N", "V", "V", "V", "Ni", "Ga", "Ga", "Ni", "Ni", "Ni", "Ga", "Ni", "Ni", "Ni", "Ni", "Ni", "Ni", "Ni", "Ga", "Ga", "V", "V", "Ni", "Ga", "V", "V", "V", "V", "Ni", "Ni", "Ni", "Ni", "Ni", "Ni", "Ga", "Ga", "Ga", "V", "V", "V", "Ni", "Ni", "Ni", "Ni", "Ni", "Ni", "Ga", "Ga", "Ga", "V", "V", "V", "Ni", "Ni", "Ni", "Ni", "Ni", "Ni", "Ga", "Ga", "Ga"], "cartesian_positions_angstrom": [[1.402, 6.306, -15.15], [-1.051, 4.846, -15.168], [-0.754, 9.983, -15.108], [-3.079, 8.592, -15.151], [3.516, 2.591, -15.108], [1.175, 1.207, -15.157], [-2.953, 11.089, -15.179], [-1.031, 2.281, -15.087], [-5.395, 9.69, -15.103], [1.214, 3.726, -15.082], [-3.243, 6.116, -15.161], [-0.853, 7.312, -15.181], [0.111, 5.593, -13.204], [-1.928, 9.254, -13.034], [-0.064, 0.556, -13.159], [0.337, 8.124, -13.163], [-4.322, 7.945, -13.162], [-2.095, 4.348, -12.923], [2.426, 4.525, -13.115], [-1.892, 11.794, -13.098], [2.256, 2.013, -13.052], [0.01, 3.124, -13.052], [-4.236, 10.435, -12.99], [-2.068, 6.752, -13.1], [-0.02, 5.505, -10.808], [-1.581, 8.316, -10.802], [-1.598, 6.467, -10.075], [-0.017, 0.032, -10.829], [-4.759, 8.241, -10.831], [1.638, 2.741, -10.797], [1.615, 8.256, -10.763], [-1.61, 2.778, -10.743], [-3.232, 11.008, -10.666], [0.022, 3.655, -10.077], [-1.626, 11.94, -10.107], [1.569, 6.424, -10.045], [0.016, 9.199, -10.046], [3.197, 3.682, -10.035], [-3.188, 9.284, -10.008], [-4.708, 11.914, -10.008], [1.586, 6.435, -8.114], [0.003, 3.672, -8.122], [0.008, 9.198, -8.117], [3.19, 3.682, -8.11], [-1.587, 11.965, -8.123], [-3.181, 9.212, -8.052], [1.607, 0.916, -8.054], [-1.596, 6.445, -8.124], [-0.008, 5.513, -7.468], [1.597, 8.28, -7.462], [-1.59, 8.282, -7.456], [-1.593, 2.759, -7.461], [0.0, 11.046, -7.466], [1.596, 2.758, -7.454], [4.788, 2.752, -7.463], [-3.169, 11.052, -7.43], [-4.783, 8.281, -5.51], [-3.18, 11.048, -5.489], [-3.185, 5.52, -5.517], [-1.588, 8.278, -5.508], [-1.594, 2.763, -5.516], [-0.002, 5.519, -5.518], [0.0, -0.003, -5.509], [1.593, 2.765, -5.506], [-1.586, 11.967, -4.86], [-4.782, 11.966, -4.866], [0.003, 9.204, -4.868], [-3.186, 9.201, -4.866], [1.594, 6.441, -4.868], [-1.592, 6.44, -4.866], [3.191, 3.681, -4.868], [-0.0, 3.682, -4.865], [-1.594, 11.965, -2.917], [-4.783, 11.965, -2.917], [0.0, 9.204, -2.917], [-3.188, 9.204, -2.917], [1.594, 6.443, -2.917], [-1.594, 6.443, -2.917], [3.188, 3.682, -2.917], [0.0, 3.682, -2.917], [-4.783, 8.284, -2.277], [-3.188, 11.045, -2.277], [-3.188, 5.522, -2.277], [-1.594, 8.284, -2.277], [-1.594, 2.761, -2.277], [0.0, 5.522, -2.277], [0.0, 0.0, -2.277], [1.594, 2.761, -2.277], [-4.783, 8.284, -0.32], [-3.188, 11.045, -0.32], [-3.188, 5.522, -0.32], [-1.594, 8.284, -0.32], [-1.594, 2.761, -0.32], [0.0, 5.522, -0.32], [0.0, 0.0, -0.32], [1.594, 2.761, -0.32], [-1.594, 11.965, 0.32], [-4.783, 11.965, 0.32], [0.0, 9.204, 0.32], [-3.188, 9.204, 0.32], [1.594, 6.443, 0.32], [-1.594, 6.443, 0.32], [3.188, 3.682, 0.32], [0.0, 3.682, 0.32], [-1.594, 11.965, 2.277], [-4.783, 11.965, 2.277], [0.0, 9.204, 2.277], [-3.188, 9.204, 2.277], [1.594, 6.443, 2.277], [-1.594, 6.443, 2.277], [3.188, 3.682, 2.277], [0.0, 3.682, 2.277], [-4.783, 8.284, 2.917], [-3.188, 11.045, 2.917], [-3.188, 5.522, 2.917], [-1.594, 8.284, 2.917], [-1.594, 2.761, 2.917], [0.0, 5.522, 2.917], [0.0, 0.0, 2.917], [1.594, 2.761, 2.917], [-4.778, 8.292, 4.878], [-3.18, 11.045, 4.868], [-3.187, 5.527, 4.875], [-1.596, 8.29, 4.869], [-1.594, 2.768, 4.86], [0.001, 5.528, 4.867], [0.007, 0.003, 4.87], [1.601, 2.766, 4.869], [-1.595, 11.971, 5.511], [-4.77, 11.968, 5.499], [-0.003, 9.209, 5.5], [-3.182, 9.213, 5.527], [1.597, 6.442, 5.504], [-1.588, 6.451, 5.506], [3.197, 3.694, 5.497], [0.001, 3.684, 5.495], [-0.007, 3.684, 7.441], [-4.754, 11.966, 7.448], [3.213, 3.715, 7.445], [-0.011, 9.212, 7.452], [1.601, 6.441, 7.458], [-1.596, 11.977, 7.469], [-1.586, 6.457, 7.461], [-3.176, 9.219, 7.496], [1.595, 8.291, 8.036], [1.612, 2.779, 8.036], [0.0, 11.053, 8.072], [0.018, 0.025, 8.065], [0.003, 5.511, 8.092], [-1.588, 2.78, 8.127], [-1.589, 8.284, 8.139], [-3.183, 11.063, 8.161], [1.539, 8.296, 9.97], [1.659, 2.805, 9.953], [-0.034, 11.031, 10.022], [-6.336, 11.053, 10.014], [0.027, 5.454, 10.046], [3.17, 5.565, 10.116], [-1.568, 8.274, 10.132], [-3.168, 11.104, 10.16], [-1.606, 6.353, 10.676], [0.034, 9.226, 10.67], [3.233, 3.698, 10.649], [-3.223, 9.195, 10.703], [1.538, 6.49, 10.649], [-1.539, 12.034, 10.684], [1.56, 1.026, 10.744], [0.068, 3.602, 10.761], [0.433, 1.872, 12.32], [-1.675, 5.677, 12.494], [-3.669, 9.182, 12.583], [0.607, 9.306, 12.66], [2.874, 3.314, 12.616], [0.833, 6.768, 12.613], [-3.85, 11.793, 12.687], [0.406, 4.265, 12.748], [-1.318, 12.797, 12.655], [-1.529, 10.487, 12.955], [-1.543, 7.973, 12.938], [-1.733, 3.055, 12.986], [1.518, 2.429, 14.46], [-0.707, 1.158, 14.582], [-0.55, 6.172, 14.63], [1.895, 7.548, 14.622], [-0.246, 11.254, 14.773], [-2.879, 7.271, 14.736], [-4.943, 10.958, 14.639], [-2.595, 12.413, 14.661], [1.706, 5.034, 14.715], [-2.736, 9.758, 14.919], [-0.625, 3.707, 14.896], [-0.426, 8.711, 14.808], [-1.788, 5.608, 16.735], [-3.947, 9.268, 16.857], [0.354, 1.916, 16.676], [-3.817, 11.831, 16.715], [0.485, 4.552, 16.86], [-1.717, 8.185, 16.822], [2.777, 5.854, 16.821], [0.683, 9.575, 16.836], [-1.442, 13.273, 16.708], [2.703, 3.304, 16.631], [0.583, 7.025, 16.734], [-1.549, 10.7, 16.823], [-0.406, 8.706, 18.851], [-2.521, 12.396, 18.794], [1.735, 5.022, 18.849], [4.014, 3.807, 18.733], [1.928, 7.489, 18.796], [-0.236, 11.164, 18.898], [-0.509, 6.09, 18.81], [-2.629, 9.783, 18.9], [1.648, 2.434, 18.744], [-0.639, 3.593, 18.835], [-2.77, 7.277, 18.871], [-4.9, 10.988, 18.811], [-3.937, 9.279, 20.912], [0.339, 1.923, 20.831], [-1.804, 5.587, 20.878], [0.427, 4.54, 20.892], [-1.678, 8.218, 20.898], [-3.81, 11.904, 20.872], [0.646, 9.567, 20.91], [-1.465, 13.268, 20.835], [2.804, 5.9, 20.918], [0.582, 7.026, 20.858], [-1.567, 10.711, 20.946], [2.695, 3.347, 20.855]]}}], "notes_on_the_results": {"notes": ["in its cell the two crystals have mixed, so the interface isn't abrupt: the barrier there is that of the mixed layer found, and not of the contact's own crystal and face, and the interface energy includes the heat of that reaction, as far as this thin cell and short search let it go"]}, "run_times": ["structure search with the learned potential PET-MAD, 2 runs (185 to 228 atoms): 654 to 1,034 s each on 16 vCPUs (AMD EPYC, Intel Xeon).", "r²SCAN relaxation in our DFT code (228 atoms): 458 s on 16 vCPUs (AMD EPYC).", "r²SCAN single point in our DFT code (228 atoms): 659 s on 60 vCPUs (AMD EPYC)."]}